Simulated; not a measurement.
{"formula": "Y2O3", "space_group": "Ia-3", "property": "lattice thermal conductivity", "of": {"temperature_K": 600}, "method": {"name": "the phonons' Boltzmann equation with three-phonon, four-phonon and isotope scattering, and wave-like tunnelling between branches, on forces from r²SCAN", "program": "Our DFT code, phono3py 4.13 and FourPhonon 1.3, with our own scripts for the force constants", "known_error": "In our test of r²SCAN near 300 K on 44 crystals that are bonded in three dimensions, it lay typically 13% above single crystals' measured values and 50% above polycrystals', and one in ten was off by a factor of 2."}, "notes": ["The conductivity is a mean over directions, for the perfect lattice as it is at 0 K, whether or not that survives to this temperature.", "The force constants were fitted to the forces in 36 randomly displaced supercells, with Born charges found by perturbation theory in our DFT code with r²SCAN.", "The strongest bonds set the cubic forces' share, which says little of a loosely held atom.", "The carriers' medians are weighted by the heat that each mode carries, and that of the free path needn't be the product of the other two. These medians follow whichever modes still carry the heat, so more scattering can raise them.", "Branches are counted from the lowest at each wavevector.", "The phonons' mesh has 125 wavevectors, and a listed mode's share of the heat is that of all its equivalent wavevectors together. The modes nearest Γ also stand for the longer waves that the mesh misses, so their shares, and those of the lowest frequencies, depend on the mesh.", "Tunnelling between branches is in the conductivity, and is left out of the shares of the heat and of the medians. Tunnelling isn't calculated again for any figure in grains, with one isotope or without four-phonon scattering.", "The grains' walls are taken to scatter every phonon.", "Wavevectors q are in the reciprocal axes of the conventional cell.", "The remaining notes are on the crystal's structure and ground state.", "The gap in r²SCAN is typically 20 to 30% too narrow, by our tests."], "caution": "The crystal's structure or ground state is in some doubt; see the notes after the results.", "values": {"conductivity_W_per_m_K": 6.5, "isotopically_pure_conductivity_W_per_m_K": 6.5, "conductivity_in_100_nm_grains_W_per_m_K": 4.4, "lattice_thermal_diffusivity_mm2_per_s": 2.5, "isochoric_heat_capacity_MJ_per_m3_K": 2.62, "heat_carriers": {"median_free_path_nm": 58, "median_speed_km_per_s": 3.4, "median_lifetime_ps": 13, "percent_of_heat_capacity_that_carries_half_the_heat": 0.51}, "frequency_below_which_heat_is_carried_cm-1": {"50%": 60, "90%": 143}, "percent_of_heat_by_frequency_cm-1": {"0 to 40": 23, "40 to 60": 18, "60 to 80": 25, "80 to 100": 10, "100 to 120": 11, "120 to 140": 2, "140 to 160": 3, "160 to 180": 3, "180 to 200": 1, "over 200": 4}, "percent_of_heat_by_branch": {"1": 30, "2": 22, "3": 22, "4": 2, "5": 5, "6": 1, "7 to 120": 18}, "modes_that_carry_the_most_heat": [{"branch": 3, "at": "q = (1/5, 1/5, 0)", "equivalent_wavevectors": 12, "frequency_cm-1": 61, "speed_km_per_s": 6.6, "lifetime_ps": 15, "percent_of_heat": 14.2}, {"branch": 1, "at": "q = (1/5, 1/5, 0)", "equivalent_wavevectors": 12, "frequency_cm-1": 29, "speed_km_per_s": 3.2, "lifetime_ps": 60, "percent_of_heat": 13.9}, {"branch": 2, "at": "q = (1/5, 1/5, 0)", "equivalent_wavevectors": 12, "frequency_cm-1": 34, "speed_km_per_s": 3.9, "lifetime_ps": 27, "percent_of_heat": 8.8}, {"branch": 1, "at": "q = (2/5, 1/5, 1/5)", "equivalent_wavevectors": 24, "frequency_cm-1": 53, "speed_km_per_s": 3.4, "lifetime_ps": 17, "percent_of_heat": 6.6}, {"branch": 3, "at": "q = (2/5, 0, 0)", "equivalent_wavevectors": 6, "frequency_cm-1": 83, "speed_km_per_s": 6.4, "lifetime_ps": 12, "percent_of_heat": 4.6}, {"branch": 2, "at": "q = (2/5, 1/5, 1/5)", "equivalent_wavevectors": 24, "frequency_cm-1": 54, "speed_km_per_s": 3.3, "lifetime_ps": 13, "percent_of_heat": 4.5}, {"branch": 5, "at": "q = (2/5, 1/5, 1/5)", "equivalent_wavevectors": 24, "frequency_cm-1": 103, "speed_km_per_s": 5.2, "lifetime_ps": 4.8, "percent_of_heat": 4.2}, {"branch": 1, "at": "q = (2/5, 2/5, 0)", "equivalent_wavevectors": 12, "frequency_cm-1": 57, "speed_km_per_s": 3.0, "lifetime_ps": 18, "percent_of_heat": 2.5}], "heat_capacity_weighted_anharmonic_linewidth_percent_of_frequency": 2.9, "cubic_forces_at_classical_thermal_displacements_percent_of_harmonic": 20, "four_phonon_percent_of_heat_carrying_phonons_scattering": 4, "tunnelling_percent_of_conductivity": 15}, "structure": {"cell": {"a": 10.61}, "sites": [["Y", "8a", 0, 0, 0], ["Y", "24d", 0.2825, 0, 0.25], ["O", "48e", 0.0983, 0.1408, 0.6299]], "relaxed_in": "r²SCAN", "starting_structure": "a measured one from the Crystallography Open Database"}, "measured": ["The measured thermal conductivity of the lattice is 14.8 W/(m K), with 0.02 wt.% of CaO added, at room temperature, from laser-flash thermal diffusivity, on a transparent ceramic (Yin et al., Materials, 2021).", "Defects scatter too, so a real sample's value tends to lie below a perfect crystal's."], "ground_state": {"method": "r²SCAN", "program": "our DFT code", "energy_above_hull_meV_per_atom": 0, "magnetic_order": "none"}, "notes_on_the_results": {"notes": ["The conductivity would be 3% higher without four-phonon scattering, and 1% higher in the relaxation-time approximation.", "Our own correction for the longest sound waves, which phono3py's mesh samples poorly, gives 17% of the conductivity.", "A separate calculation of its harmonic spectrum, by frozen waves, found no imaginary mode at its own wavevectors.", "The remaining notes are on the crystal's structure and ground state.", "Only estimates put some other structures of this formula higher, so one may still be lower. They rest partly on a stored DFT result in ABINIT's r²SCAN, shifted by a fit to the scale of our DFT code's r²SCAN, and partly on structures that a learned potential relaxed, and DFT didn't."]}, "run_times": {"this_property": ["Drawing of randomly displaced supercells: 3 s on 4 vCPUs (Intel Xeon).", "Our DFT code, r²SCAN single point, 40 runs: from 22 s (120 atoms, 4 k-points) to 2.8 min (200 atoms, 4 k-points) on 16 vCPUs, summing to 42 min.", "Our DFT code, r²SCAN DFPT permittivity and Born charges with their ground state (40 atoms, 3×3×3 k-mesh): 63 s on 16 vCPUs (AMD EPYC).", "phono3py and FourPhonon, phonon Boltzmann transport with three-phonon scattering and randomly sampled four-phonon processes, after a fit of force constants to given forces (40 atoms, 125 three-phonon q-points): 3.0 min on 16 vCPUs (AMD EPYC).", "Together these used 12 vCPU-hours."]}}